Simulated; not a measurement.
{"formula": "C4H5AgN4O3", "space_group": "P2_1", "property": "effective masses", "method": {"name": "r²SCAN+rVV10 without spin–orbit coupling or phonons, as the bare bands' conductivity masses, averaged over each edge's carriers at 300 K", "program": "The DFT code and BoltzTraP2 26.3.1", "known_error": "In our tests against HSE06 with spin–orbit coupling, r²SCAN's mean masses were 8% off for the electrons of 12 semiconductors and 13% off for the holes of nine, which were mostly too light."}, "notes": ["A carrier's mass is the harmonic mean over directions.", "The distance to the next band is the least at one k-point, among the states within 0.1 eV of the edge.", "Values are capped at 50 mₑ. A heavier mass is only rough, and the interpolation's noise can make it far too light.", "Coordinates of k are in the reciprocal axes of the conventional cell.", "The remaining notes are on the crystal's structure and ground state.", "r²SCAN+rVV10 puts Cu's and Ag's filled d levels too high, so such a compound's gap is typically 0.6 to 1.1 eV too narrow, and can close."], "caution": "Some of these results are doubtful; see the notes after them.", "values": {"electron_mass_mₑ": 2.9, "electron_masses_by_direction_mₑ": {"at 4° from c": 1.7, "at 4° from the normal to the bc plane": 2.5, "along b": 13}, "electron_mass_within_layers_mₑ": 2.0, "electron_density_of_states_mass_mₑ": 2.9, "effective_density_of_conduction_states_at_300_K_per_cm3": 1.3e+20, "conduction_bottom_at": "zone-boundary point k = (0.5, 0, −0.5)", "distance_to_the_next_conduction_band_eV": 0.0, "hole_mass_mₑ": 2.8, "hole_masses_by_direction_mₑ": {"at 17° from [10−1]": 1.4, "at 32° from the normal to the bc plane": 2.8, "along b": "over 50"}, "hole_mass_within_layers_mₑ": 1.9, "hole_density_of_states_mass_mₑ": 3.7, "effective_density_of_valence_states_at_300_K_per_cm3": 1.8e+20, "valence_top_at": "zone-boundary point k = (0.5, 0, −0.5)", "distance_to_the_next_valence_band_eV": 0.0}, "structure": {"cell": {"a": 3.482, "b": 15.389, "c": 12.691, "beta": 97.88}, "sites": [["Ag", "2a", 0.0377, 0.0009, 0], ["Ag", "2a", 0.4139, 0.8717, 0.4875], ["C", "2a", 0.2164, 0.0206, 0.7675], ["C", "2a", 0.2595, 0.5197, 0.777], ["C", "2a", 0.2855, 0.9912, 0.6694], ["C", "2a", 0.3321, 0.3818, 0.8459], ["C", "2a", 0.3806, 0.4906, 0.6846], ["C", "2a", 0.4151, 0.8887, 0.8402], ["C", "2a", 0.4896, 0.858, 0.7396], ["C", "2a", 0.4639, 0.3514, 0.7517], ["O", "2a", 0.0675, 0.7733, 0.9947], ["O", "2a", 0.0401, 0.2582, 0.4696], ["O", "2a", 0.1269, 0.6657, 0.4147], ["O", "2a", 0.1352, 0.1203, 0.4497], ["O", "2a", 0.1595, 0.154, 0.0811], ["O", "2a", 0.2092, 0.6492, 0.0717], ["N", "2a", 0.0393, 0.6927, 0.995], ["N", "2a", 0.0158, 0.1799, 0.5023], ["N", "2a", 0.23, 0.4636, 0.8574], ["N", "2a", 0.2756, 0.9673, 0.8528], ["N", "2a", 0.3718, 0.2779, 0.2703], ["N", "2a", 0.4317, 0.7685, 0.2567], ["N", "2a", 0.4134, 0.9104, 0.6539], ["N", "2a", 0.4774, 0.4072, 0.6702], ["H", "2a", 0.1088, 0.0853, 0.7789], ["H", "2a", 0.1796, 0.5866, 0.7878], ["H", "2a", 0.2323, 0.0331, 0.6003], ["H", "2a", 0.3232, 0.7464, 0.3224], ["H", "2a", 0.2782, 0.2595, 0.3396], ["H", "2a", 0.299, 0.2409, 0.2043], ["H", "2a", 0.3053, 0.3368, 0.9099], ["H", "2a", 0.3977, 0.5347, 0.6192], ["H", "2a", 0.3991, 0.73, 0.191], ["H", "2a", 0.4656, 0.8462, 0.9084]], "relaxed_in": "r²SCAN+rVV10", "starting_structure": "a measured one from the Crystallography Open Database"}, "ground_state": {"method": "r²SCAN+rVV10", "program": "dft", "energy_above_hull_meV_per_atom": 422, "magnetic_order": "none"}, "notes_on_the_results": {"notes": ["Holes, whose edge lies at the zone-boundary point k = (0.5, 0, −0.5): 1.44 mₑ at 17° from [10−1], 2.84 at 32° from the normal to the bc plane and 70 along b, with a harmonic mean of 2.83. Within the layers the mass runs from 1.44 mₑ at 17° from [10−1] to 2.84 at 32° from the normal to the bc plane, with a harmonic mean of 1.91. Their density-of-states mass, with all bands and valleys, is 3.65 mₑ. At the edge's own wavevector, the next band lies 0.02 eV lower. Among the states within 0.1 eV of the edge, that vertical distance falls to zero.", "HSE06 puts the valence top at zone-boundary point k = (0, 0, 0.5), so the holes' masses may differ from these."]}, "run_times": {"this_property": ["r²SCAN+rVV10 single point with band energies, 5 runs (68 atoms, 16 k-points): from 34 s (bands at 33 k-points) to 3.7 min (bands at 320 k-points) on 16 vCPUs (AMD EPYC), summing to 11 min.", "BoltzTraP2, band interpolation and Boltzmann transport (68 atoms, 10 bands, 294 irreducible k-points): 4 s on 4 vCPUs (AMD EPYC).", "Together these used 2.9 vCPU-hours."]}}